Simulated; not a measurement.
{"title": "Co-reactant's ligand exchange, on β-Si₃N₄(0001) with 6.0 NH₂ and 6.0 NH per nm²: first Zr(NEtMe)₄ binds at N–H and loses NEtMe as HNEtMe; and in this step NH₃ replaces the grafted group's NEtMe with NH₂, releasing HNEtMe", "sort": "co-reactant's ligand exchange", "process": "Steps of this sort occur in a co-reactant's half-cycle of atomic layer deposition. These molecules and this surface are one of many combinations that were calculated for comparison, and need not be a working process.", "equation": "N–Zr(NEtMe)₃* + NH₃ → N–Zr(NH₂)(NEtMe)₂* + HNEtMe", "notation": "A star marks what is bound to the surface. The atoms before a grafted atom count the surface's hydrogens that its ligands have taken, and it may be bonded to more. NEtMe is ethylmethylamido.", "surface": "β-Si₃N₄(0001) with 6.0 NH₂ and 6.0 NH per nm², carrying the product of N–H* + Zr(NEtMe)₄ → N–Zr(NEtMe)₃* + HNEtMe. Its Zr atom is bonded to one NH and one NH₂ of the face's own", "molecules": ["Zr(NEtMe)₄, tetrakis(ethylmethylamido)zirconium (TEMAZ)", "NH₃, ammonia", "HNEtMe, ethylmethylamine"], "series": [{"series": "on several surfaces: first Zr(NEtMe)₄ binds at X–H and loses NEtMe as HNEtMe; and in this step NH₃ replaces the grafted group's NEtMe with NH₂, releasing HNEtMe", "what_changes": "the surface", "here": "β-Si₃N₄(0001) with 6.0 NH₂ and 6.0 NH per nm²"}, {"series": "on β-Si₃N₄(0001) with 6.0 NH₂ and 6.0 NH per nm²: first M(NEtMe)₄ binds at N–H and loses NEtMe as HNEtMe; and in this step NH₃ replaces the grafted group's NEtMe with NH₂, releasing HNEtMe", "what_changes": "the central atom M", "here": "Zr"}, {"series": "on β-Si₃N₄(0001) with 6.0 NH₂ and 6.0 NH per nm²: first ZrL₄ binds at N–H and loses L as HL; and in this step NH₃ replaces the grafted group's L with NH₂, releasing HL", "what_changes": "the ligand L", "here": "NEtMe"}, {"series": "on β-Si₃N₄(0001) with 6.0 NH₂ and 6.0 NH per nm²: first Zr(NEtMe)₄ binds at N–H and loses NEtMe as HNEtMe; and in this step HY replaces the grafted group's NEtMe with Y, releasing HNEtMe", "what_changes": "the molecule HY", "here": "NH₃"}, {"series": "on β-Si₃N₄(0001) with 6.0 NH₂ and 6.0 NH per nm²: first Zr(NEtMe)₄ binds at N–H and loses NEtMe as HNEtMe; and in this step NH₃ replaces the grafted group's NEtMe with NH₂, releasing HNEtMe, with or without a helper, whose own adsorption counts in energies from the gas", "what_changes": "the helping molecule", "here": "none"}], "method": {"slab": "The slab was cut from the bulk crystal, with five atomic planes. Its lowest layers are held at the bulk's places, and their cut bonds are capped with H. Its top was annealed with the learned potential PET-MAD-S 1.6, and r²SCAN+rVV10 then chose among several forms. The cell has r²SCAN+rVV10's own lattice constants. The crystal's own narrow channels run straight through the slab, to its held back. For this record DFT relaxed all but the 60 held atoms of the slab's 195 (ZrSi₄₅C₉H₆₈N₇₂), in a periodic cell of 13.16 by 13.16 Å at 120° (1.50 nm²) that is 27.5 Å high.", "dft": "Plane-wave PAW DFT in our DFT code, with a cutoff of 510 eV (around which the plane waves fade out), the Γ point alone, Gaussian smearing of 0.01 eV and a dipole correction. Each gas is one molecule in a box, at the same cutoff. Structures were converged on r²SCAN+rVV10's own forces, to 0.03 eV/Å unless a doubt says otherwise, by our optimiser, in which a learned potential only chooses the next point. Each energy is then a single point with a search for lower electronic states, magnetic ones included. The values in HSE06-D3(BJ), rev-vdW-DF2, RPBE and ωB97M-V are such single points on r²SCAN+rVV10's structures, and not those methods' own minima or saddles. RPBE has no dispersion term, so can put a state that dispersion binds, as it does a large adsorbed molecule, far too high.", "search": "Paths were searched with the potential PET-MAD (PET-MAD-S 1.6, learned from r²SCAN without spin), with D3(BJ) added. From 10 choices of reacting atoms it relaxed 203 poses with the bonds half made, tried to climb from 32 of them to saddles, and drove the bonds from 20 other starts, and found 31 paths, repeats included. The choices were of these sorts: at the grafted Zr, with the molecule's hydrogen going straight to the NEtMe; at the grafted Zr, with the molecule's proton passed on by an NH bonded to one Si and one Zr; at the grafted Zr, with the molecule's proton passed on by an NH₂ bonded to one Si; at the grafted Zr, with the molecule's proton passed on by an NH bonded to two Si; at the grafted Zr, with the molecule's proton passed on by an NH₂ bonded to one Si and one Zr. A second learned potential made 154 further searches for saddles and relaxed 200 poses of the adsorbed gas. The path that is given began as the second potential's proposal. 10 of the lowest paths were then tried in DFT. The record gives one that runs downhill from the gas if there is one, and otherwise the lowest, preferring those without side reactions. Each saddle has a negative curvature in DFT, and was followed down on both sides. A lower path, or another reaction altogether, may exist. Any barrier between the gas and the path's start wasn't searched for in DFT.", "clusters": "A value “on a cluster” is the slab's in ωB97M-V, plus the named method's less ωB97M-V's on C4H24N6SiZr, which is cut from each structure around the reacting atoms, with H on its 7 cut bonds. A gas is its own cluster. Those runs are our DFT code's, all-electron and scalar-relativistic, with the functionals in x2c-TZVPPall with added diffuse functions, and with no counterpoise correction. CCSD(T) is on restricted Hartree–Fock orbitals, with a frozen core and frozen natural orbitals, in x2c-TZVPPall, and MP2 adds the step to x2c-QZVPPall with diffuse functions, without extrapolating. Whatever the cluster leaves out, such as most of a molecule's binding by dispersion, stays the hybrid's. As a test of the cut, the change from r²SCAN+rVV10 to ωB97M-V in the barrier differs by 0.01 eV between cluster and slab, or 1% of that value.", "zero_point_terms": "They are harmonic, from the vibrations of 20 atoms at and around the reacting bonds, with all the others held. Each is for r²SCAN+rVV10's own states, and needn't suit a method whose value is between others. None is given for a value whose free molecule isn't wholly among those atoms.", "warnings": "The optimiser's points go through the program's interface for dynamics, which can warn of a trajectory's energy whenever the search jumps to an unrelated structure. A real change of electronic state at a given structure shows against its single point, and is then listed as a doubt."}, "known_errors": ["This sort of step missed our check against measurements. Against 4 measured apparent activation energies, of silanes with silica's OH and of water with Al–CH₃, with zero-point terms added, r²SCAN+rVV10 was off by 0.27 eV on average (31% of their mean size), and too low in 2. On the same structures the error was 0.26 eV (30%) in HSE06-D3(BJ), 0.28 eV (33%) in rev-vdW-DF2, 0.48 eV (56%) in RPBE. Of 5 differences over 0.3 eV between those cases, r²SCAN+rVV10 had the right sign in 3, and was off by 0.45 eV (55%) on average. One reference was measured in supercritical CO₂, and one is our slope through two measured rates. No barrier of a metal precursor, or on a nitride, was checked. As a rough test of energies, one molecule's ligand exchanges in r²SCAN+rVV10 released this share of a whole cycle's measured heat, which includes the film's condensation: 72% for Al₂O₃.", "In 97 random steps of this kind, searched with one potential, a second search with twice the tries found a path more than 0.1 eV lower, or one with no barrier, in 16, where barriers averaged 0.9 eV. Three slower ones hadn't ended, and neither search can find a mechanism that wasn't among its routes.", "On our structures, mostly of non-metals, VASP's single points repeated 133 of r²SCAN+rVV10's barriers to 0.008 eV on average (1% of their mean size), and 159 reaction energies to 0.012 eV (1%). A finer k-mesh moved such values by under 0.01 eV on average (under 1%), and by 0.17 eV at most.", "Energies are electronic ones, extrapolated to no smearing, with no zero-point, thermal or entropy terms and no spin–orbit coupling. They hold for this slab and coverage, and the slab's size wasn't varied for this case."], "reacting_bonds": {"site_and_mechanism": "at the grafted Zr, with the molecule's hydrogen going straight to the NEtMe", "bonds_to_form": ["H197–N162", "Zr159–N196"], "bonds_to_break": ["N196–H197"], "bonds_free_to_break_or_stay": ["Zr159–N162"]}, "outcome": "One saddle was found on the path.", "values": [{"quantity": "barrier", "definition": "The energy of the saddle less that of the path's start.", "eV": {"r²SCAN+rVV10": 0.93, "CCSD(T) on a cluster": 1.05, "HSE06-D3(BJ)": 0.93, "rev-vdW-DF2": 0.88, "RPBE": 0.83, "ωB97M-V": 1.05}, "agreement": "The slab's 4 methods with dispersion span 0.17 eV, or 18% of r²SCAN+rVV10's value.", "zero_point_term_to_add_eV": {"r²SCAN+rVV10": -0.15}}, {"quantity": "saddle's energy from the gas"}, {"quantity": "reverse barrier", "definition": "The energy of the saddle less that of the path's end.", "eV": {"r²SCAN+rVV10": 0.27, "CCSD(T) on a cluster": 0.38, "HSE06-D3(BJ)": 0.25, "rev-vdW-DF2": 0.23, "RPBE": 0.25, "ωB97M-V": 0.39}, "agreement": "The slab's 4 methods with dispersion span 0.16 eV, or 59% of r²SCAN+rVV10's value.", "zero_point_term_to_add_eV": {"r²SCAN+rVV10": -0.15}}, {"quantity": "adsorption energy", "definition": "The energy of the path's start less that of the reactants apart. It's negative where the gas binds. The value includes a change of the surface's own, in which N133–Zr159 parted. Only places near the reacting sites were searched.", "eV": {"r²SCAN+rVV10": -0.69, "CCSD(T) on a cluster": -0.61, "HSE06-D3(BJ)": -0.69, "rev-vdW-DF2": -0.63, "RPBE": -0.34, "ωB97M-V": -0.62}, "agreement": "The slab's 4 methods with dispersion agree on the sign, and span 0.07 eV, or 10% of r²SCAN+rVV10's value. RPBE, without dispersion, has the same sign as r²SCAN+rVV10.", "zero_point_term_to_add_eV": {"r²SCAN+rVV10": 0.09}}, {"quantity": "reaction energy"}, {"quantity": "reaction energy to the lowest product found"}, {"quantity": "reaction energy before anything leaves"}, {"quantity": "desorption energy of what leaves", "definition": "The energy of the products apart less that of the path's end. It includes the surface's relaxation afterwards, and no barrier to it was searched for.", "eV": {"r²SCAN+rVV10": 0.24, "CCSD(T) on a cluster": 0.3, "HSE06-D3(BJ)": 0.12, "rev-vdW-DF2": 0.11, "RPBE": -1.02, "ωB97M-V": 0.25}, "agreement": "The slab's 4 methods with dispersion agree on the sign, and span 0.14 eV, or 58% of r²SCAN+rVV10's value. RPBE, without dispersion, has the opposite sign to r²SCAN+rVV10."}], "rate_constants": {"about": "log₁₀ of rates in s⁻¹ over one saddle at one site, by harmonic transition-state theory. Each takes its method's energies, and r²SCAN+rVV10's quantum vibrations of the atoms that the zero-point terms cover, with those under 50 cm⁻¹ raised to that. The spread is that of the methods with dispersion. It isn't the whole error, since tunnelling, other paths, anharmonic motion and the other atoms' entropy are left out. None is given where a barrier is too low for the theory, or from a molecule that the method binds by under 3kT. They haven't been checked against measurements, and aren't rates of growth or etching.", "tables": [{"of": "From the gas over the saddle. It's for a free site and an ideal gas at 1 Torr, and holds while adsorbed molecules mostly desorb again. None is given where they would mostly fill the site.", "rates": [{"celsius": 100, "log10_per_second": {"r²SCAN+rVV10": 0.0, "CCSD(T) on a cluster": -2.7, "HSE06-D3(BJ)": 0.0, "rev-vdW-DF2": -0.2, "RPBE": -3.2, "ωB97M-V": -2.4}, "spread_in_decades": 2.7}, {"celsius": 200, "log10_per_second": {"r²SCAN+rVV10": 0.5, "CCSD(T) on a cluster": -1.6, "HSE06-D3(BJ)": 0.6, "rev-vdW-DF2": 0.4, "RPBE": -2.0, "ωB97M-V": -1.4}, "spread_in_decades": 2.2}, {"celsius": 300, "log10_per_second": {"r²SCAN+rVV10": 0.9, "CCSD(T) on a cluster": -0.8, "HSE06-D3(BJ)": 0.9, "rev-vdW-DF2": 0.8, "RPBE": -1.2, "ωB97M-V": -0.7}, "spread_in_decades": 1.7}, {"celsius": 400, "log10_per_second": {"r²SCAN+rVV10": 1.2, "CCSD(T) on a cluster": -0.3, "HSE06-D3(BJ)": 1.2, "rev-vdW-DF2": 1.1, "RPBE": -0.6, "ωB97M-V": -0.1}, "spread_in_decades": 1.5}]}, {"of": "From the path's start over the saddle. The molecule can desorb instead, so this doesn't rank gases by how readily they react.", "rates": [{"celsius": 100, "log10_per_second": {"r²SCAN+rVV10": 2.1, "CCSD(T) on a cluster": 0.5, "HSE06-D3(BJ)": 2.1, "rev-vdW-DF2": 2.8, "RPBE": 3.6, "ωB97M-V": 0.5}, "spread_in_decades": 2.3}, {"celsius": 200, "log10_per_second": {"r²SCAN+rVV10": 4.4, "CCSD(T) on a cluster": 3.2, "HSE06-D3(BJ)": 4.4, "rev-vdW-DF2": 4.9, "RPBE": 5.5, "ωB97M-V": 3.2}, "spread_in_decades": 1.7}, {"celsius": 300, "log10_per_second": {"r²SCAN+rVV10": 5.9, "CCSD(T) on a cluster": 4.9, "HSE06-D3(BJ)": 5.9, "rev-vdW-DF2": 6.4, "RPBE": 6.9, "ωB97M-V": 4.9}, "spread_in_decades": 1.5}, {"celsius": 400, "log10_per_second": {"r²SCAN+rVV10": 7.0, "CCSD(T) on a cluster": 6.1, "HSE06-D3(BJ)": 7.0, "rev-vdW-DF2": 7.4, "RPBE": 7.8, "ωB97M-V": 6.1}, "spread_in_decades": 1.3}]}, {"of": "Backwards from the path's end over the saddle. The molecule can desorb instead, so this doesn't rank gases by how readily they react.", "rates": [{"celsius": 100, "log10_per_second": {"r²SCAN+rVV10": 11.0, "CCSD(T) on a cluster": 9.5, "HSE06-D3(BJ)": null, "rev-vdW-DF2": null, "RPBE": null, "ωB97M-V": 9.3}}, {"celsius": 200, "log10_per_second": {"r²SCAN+rVV10": 11.4, "CCSD(T) on a cluster": 10.2, "HSE06-D3(BJ)": null, "rev-vdW-DF2": null, "RPBE": null, "ωB97M-V": 10.1}}, {"celsius": 300, "log10_per_second": {"r²SCAN+rVV10": 11.7, "CCSD(T) on a cluster": 10.7, "HSE06-D3(BJ)": null, "rev-vdW-DF2": null, "RPBE": null, "ωB97M-V": 10.6}}, {"celsius": 400, "log10_per_second": {"r²SCAN+rVV10": null, "CCSD(T) on a cluster": 11.0, "HSE06-D3(BJ)": null, "rev-vdW-DF2": null, "RPBE": null, "ωB97M-V": 10.9}}]}]}, "states": {"about": "All of these are r²SCAN+rVV10's, unless a key names another method. An atom's number is its place in the cell, and a bonded neighbour is any atom within about 1.3 times the sum of the covalent radii, which at a saddle can be a mere contact. Energies count from the surface before the step, with any arriving gas far away. An imaginary wavenumber is from DFT's curvature along a direction that the optimiser's model gave, so its size is a lower limit. Stiff vibrations are the harmonic ones above 1300 cm⁻¹, of the atoms around the reacting bonds alone. A slab's gap and edges are those of the whole thin slab at its k-points, surface states and underside included, so they aren't the material's own. Where a molecule has no bound empty level, its LUMO is a state of its box. The dipole is the whole cell's, and is positive where its positive end is on top.", "in_order": [{"state": "the surface before the step", "is": "a minimum", "lengths_Å": {"Zr159–N162": 2.08}, "bonded_neighbours_Å": {"Zr159": "N162 2.08, N186 2.10, N174 2.12, N151 2.13, N133 2.72", "N162": "C161 1.45, C163 1.45, Zr159 2.08"}, "bader_charges_e": {"Zr159": 2.43, "N162": -1.21}, "gap_eV": {"r²SCAN+rVV10": 3.19, "HSE06-D3(BJ)": 3.89}, "band_edges_from_the_vacuum_eV": {"r²SCAN+rVV10": {"highest_filled": -4.27, "lowest_empty": -1.08}, "HSE06-D3(BJ)": {"highest_filled": -4.84, "lowest_empty": -0.96}}, "dipole_e_Å": 0.34}, {"state": "the arriving gas", "is": "a molecule of NH₃", "lengths_Å": {"N196–H197": 1.01}, "stiff_vibrations_per_cm": [1669, 1671, 3472, 3592, 3593], "bonded_neighbours_Å": {"N196": "H198 1.01, H197 1.01, H199 1.01", "H197": "N196 1.01"}, "bader_charges_e": {"N196": -1.05, "H197": 0.35}, "homo_lumo_gap_eV": {"r²SCAN+rVV10": 6.23, "HSE06-D3(BJ)": 6.76}}, {"state": "the path's start", "is": "a minimum", "energy_eV": -0.69, "lengths_Å": {"H197–N162": 3.15, "Zr159–N196": 2.5, "N196–H197": 1.02, "Zr159–N162": 2.08}, "bonded_neighbours_Å": {"Zr159": "N162 2.08, N186 2.10, N151 2.11, N174 2.12, N196 2.50", "N162": "C163 1.45, C161 1.45, Zr159 2.08", "N196": "H197 1.02, H198 1.02, H199 1.02, Zr159 2.50", "H197": "N196 1.02"}, "bader_charges_e": {"Zr159": 2.44, "N162": -1.24, "N196": -1.16, "H197": 0.36, "sum over the atoms from the gas": 0.02}, "gap_eV": {"r²SCAN+rVV10": 3.45, "HSE06-D3(BJ)": 3.98}, "dipole_e_Å": 0.61, "other_bonds_since_the_reactants": "N133–Zr159 parted"}, {"state": "the saddle", "is": "a saddle", "energy_eV": 0.24, "lengths_Å": {"H197–N162": 1.27, "Zr159–N196": 2.35, "N196–H197": 1.34, "Zr159–N162": 2.32}, "angles_deg": {"N196–H197–N162": 147, "Zr159–N162–H197": 74, "H197–N196–Zr159": 72, "N162–Zr159–N196": 65}, "imaginary_wavenumber_per_cm": 1154, "bonded_neighbours_Å": {"Zr159": "N186 2.05, N151 2.07, N174 2.12, N162 2.32, N196 2.35, H197 2.32, C187 2.88", "N162": "H197 1.27, C163 1.45, C161 1.46, Zr159 2.32", "N196": "H199 1.01, H198 1.02, H197 1.34, Zr159 2.35", "H197": "N162 1.27, N196 1.34, Zr159 2.32"}, "bader_charges_e": {"Zr159": 2.44, "N162": -1.23, "N196": -1.32, "H197": 0.49}, "gap_eV": {"r²SCAN+rVV10": 3.45, "HSE06-D3(BJ)": 4.04}, "dipole_e_Å": 0.8, "other_bonds_since_the_reactants": "N133–Zr159 parted"}, {"state": "the path's end", "is": "a minimum", "energy_eV": -0.02, "lengths_Å": {"H197–N162": 1.02, "Zr159–N196": 2.18, "N196–H197": 2.0, "Zr159–N162": 2.48}, "bonded_neighbours_Å": {"Zr159": "N151 2.06, N186 2.07, N174 2.14, N196 2.18, N162 2.48, C187 2.85", "N162": "H197 1.02, C163 1.47, C161 1.48, Zr159 2.48", "N196": "H199 1.02, H198 1.02, Zr159 2.18", "H197": "N162 1.02"}, "bader_charges_e": {"Zr159": 2.43, "N162": -1.13, "N196": -1.33, "H197": 0.41}, "gap_eV": {"r²SCAN+rVV10": 3.45, "HSE06-D3(BJ)": 3.96}, "dipole_e_Å": 0.91, "other_bonds_since_the_reactants": "N133–Zr159 parted"}, {"state": "the surface after the step", "is": "a minimum", "lengths_Å": {"Zr159–N196": 2.07}, "stiff_vibrations_per_cm": [1528, 1531, 3236, 3503, 3530, 3595, 3636], "bonded_neighbours_Å": {"Zr159": "N186 2.04, N151 2.05, N196 2.07, N174 2.08, C187 2.87", "N196": "H199 1.01, H198 1.01, Zr159 2.07"}, "bader_charges_e": {"Zr159": 2.4, "N196": -1.34}, "gap_eV": {"r²SCAN+rVV10": 3.55, "HSE06-D3(BJ)": 4.08}, "band_edges_from_the_vacuum_eV": {"r²SCAN+rVV10": {"highest_filled": -4.27, "lowest_empty": -0.72}, "HSE06-D3(BJ)": {"highest_filled": -4.87, "lowest_empty": -0.79}}, "dipole_e_Å": 0.74, "other_bonds_since_the_reactants": "N133–Zr159 parted"}, {"state": "the leaving gas", "is": "a molecule of C₃H₉N", "lengths_Å": {"H197–N162": 1.01}, "bonded_neighbours_Å": {"N162": "H197 1.01, C163 1.45, C161 1.45", "H197": "N162 1.01"}, "bader_charges_e": {"N162": -1.03, "H197": 0.33}, "homo_lumo_gap_eV": {"r²SCAN+rVV10": 5.15, "HSE06-D3(BJ)": 5.6}}]}, "structures": {"about": "Positions in Å of the reacting groups and the atoms that hold them, with the vacuum along +z. The slab is periodic in its plane, so two bonded atoms may be printed a cell apart. The minima and saddles are r²SCAN+rVV10's.", "the path's start": "N151 0.21 5.15 14.50; Zr159 0.38 4.64 16.55; C160 -2.07 8.05 17.66; C161 -0.68 7.46 17.42; N162 -0.57 6.05 17.74; C163 -0.98 5.74 19.09; H164 -2.83 7.45 17.15; H165 -2.32 8.07 18.72; H166 -2.12 9.07 17.29; H167 0.05 8.05 18.01; H168 -0.41 7.60 16.36; H169 -0.80 4.68 19.32; H170 -0.43 6.33 19.84; H171 -2.05 5.91 19.26; N174 2.41 5.07 16.96; N186 0.54 2.76 17.47; C187 0.96 2.80 18.86; N196 -1.92 3.78 16.09; H197 -2.36 3.57 16.98; H198 -2.52 4.47 15.63; H199 -2.02 2.93 15.52", "the saddle": "N151 0.22 5.19 14.51; Zr159 0.45 4.97 16.55; C160 -1.20 9.16 17.61; C161 -0.12 8.14 17.23; N162 -0.36 6.79 17.74; C163 -0.44 6.72 19.19; H164 -2.20 8.75 17.44; H165 -1.13 9.45 18.66; H166 -1.09 10.06 17.01; H167 0.85 8.52 17.56; H168 -0.07 8.07 16.14; H169 -0.77 5.72 19.48; H170 0.53 6.90 19.68; H171 -1.16 7.43 19.61; N174 2.47 5.34 17.04; N186 0.44 3.09 17.38; C187 0.54 3.19 18.82; N196 -1.89 5.10 16.73; H197 -1.38 6.21 17.28; H198 -2.45 5.14 15.88; H199 -2.39 4.51 17.38", "the path's end": "N151 0.20 5.22 14.49; Zr159 0.33 5.19 16.55; C160 -0.86 9.77 17.55; C161 0.12 8.65 17.22; N162 -0.30 7.31 17.67; C163 -0.39 7.18 19.13; H164 -1.86 9.54 17.20; H165 -0.91 9.98 18.62; H166 -0.55 10.69 17.05; H167 1.10 8.86 17.65; H168 0.25 8.60 16.14; H169 -0.83 6.22 19.38; H170 0.62 7.22 19.56; H171 -1.00 7.97 19.59; N174 2.36 5.55 17.13; N186 0.42 3.28 17.33; C187 0.33 3.40 18.77; N196 -1.84 5.29 16.78; H197 -1.23 7.13 17.28; H198 -2.34 4.71 16.11; H199 -2.44 5.36 17.59"}, "run_times": ["search for the lowest product with the learned potential PET-MAD and D3(BJ), 2 runs (199 to 208 atoms): 852 to 1,276 s each on 16 vCPUs (AMD EPYC).", "first guesses at the step's saddles with the learned potential PET-MAD and D3(BJ), 2 runs (199 to 208 atoms): 1,110 to 1,257 s each on 16 vCPUs (AMD EPYC).", "relaxations with a learned potential, and not DFT, 3 runs (186 to 199 atoms): 52 to 78 s each on one shared H100.", "checks of the proposed structures with the learned potential PET-MAD and D3(BJ), 3 runs (199 to 208 atoms): 109 to 764 s each on 8 vCPUs (AMD EPYC).", "r²SCAN+rVV10 relaxation in our DFT code, with the learned potential PET-MAD choosing the steps, 16 runs (159 to 199 atoms): 33 to 548 s each on 16 vCPUs (AMD EPYC, Intel Xeon).", "r²SCAN+rVV10 single point in our DFT code, with a search for lower electronic states, 19 runs (159 to 199 atoms): 46 to 235 s each on 16 vCPUs (AMD EPYC, Intel Xeon, Intel Xeon 6975P-C).", "r²SCAN+rVV10 relaxation of a molecule in our DFT code, with the learned potential PET-MAD choosing the steps (49 atoms): 423 s on 16 vCPUs (AMD EPYC 9755).", "r²SCAN+rVV10 single point of a molecule in our DFT code, with a search for lower electronic states (49 atoms): 64 s on 16 vCPUs (AMD EPYC).", "search for the step's paths with the learned potential PET-MAD and D3(BJ) (199 atoms): 17,201 s on 16 vCPUs (AMD EPYC).", "searches for saddles and their ends with a learned potential, and not DFT, 3 runs (199 atoms): 31 to 853 s each on one shared H100.", "turning groups about their bonds, with no energies: 6 s on 4 vCPUs (AMD EPYC).", "r²SCAN+rVV10 relaxation of a molecule in our DFT code, with the learned potential PET-MAD choosing the steps, 3 runs (4 to 13 atoms): 14 to 66 s each on 8 vCPUs (AMD EPYC, Intel Xeon).", "r²SCAN+rVV10 single point of a molecule in our DFT code, with a search for lower electronic states, 3 runs (4 to 13 atoms): 14 to 62 s each on 8 vCPUs (AMD EPYC, Intel Xeon).", "r²SCAN+rVV10 search for saddles and their ends in our DFT code, with the learned potential PET-MAD choosing the steps (199 atoms): 6,516 s on 16 vCPUs (Intel Xeon).", "rev-vdW-DF2 single point in our DFT code, with a search for lower electronic states, 2 runs (186 to 195 atoms): 74 to 94 s each on 16 vCPUs (AMD EPYC 9755, Intel Xeon 6975P-C).", "RPBE single point in our DFT code, with a search for lower electronic states, 2 runs (186 to 195 atoms): 65 to 88 s each on 16 vCPUs (Intel Xeon).", "HSE06-D3(BJ) single point in our DFT code, with a search for lower electronic states, 2 runs (186 to 195 atoms): 14 to 15 s each on one H100.", "ωB97M-V single point in our DFT code, with a search for lower electronic states, 2 runs (186 to 195 atoms): 29 to 44 s each on one H100.", "rev-vdW-DF2 single point of a molecule in our DFT code, with a search for lower electronic states, 2 runs (4 to 13 atoms): 11 to 17 s each on 8 vCPUs (AMD EPYC).", "RPBE single point of a molecule in our DFT code, with a search for lower electronic states, 2 runs (4 to 13 atoms): 7 to 13 s each on 8 vCPUs (AMD EPYC).", "HSE06-D3(BJ) single point of a molecule in our DFT code, with a search for lower electronic states, 2 runs (4 to 13 atoms): 15 to 25 s each on 8 vCPUs (AMD EPYC).", "ωB97M-V single point of a molecule in our DFT code, with a search for lower electronic states, 2 runs (4 to 13 atoms): 38 to 60 s each on 8 vCPUs (AMD EPYC).", "rev-vdW-DF2 single points on 4 structures in our DFT code, with a search for lower electronic states (199 atoms): 427 s on 16 vCPUs (Intel Xeon).", "RPBE single points on 4 structures in our DFT code, with a search for lower electronic states (199 atoms): 184 s on 16 vCPUs (Intel Xeon).", "HSE06-D3(BJ) single points on 4 structures in our DFT code, with a search for lower electronic states (199 atoms): 65 s on one H100.", "ωB97M-V single points on 4 structures in our DFT code, with a search for lower electronic states (199 atoms): 107 s on one H100.", "r²SCAN+rVV10 force constants by finite differences in our DFT code, 5 runs (186 to 199 atoms): 705 to 1,384 s each on 16 vCPUs (AMD EPYC).", "r²SCAN+rVV10 force constants by finite differences in our DFT code, 2 runs (4 to 13 atoms): 47 to 180 s each on 8 vCPUs (AMD EPYC).", "single points of a molecule or a capped cluster in HSE06-D3(BJ), ωB97M-V, r²SCAN+rVV10, in a triple-zeta basis, in our DFT code, 7 runs (4 to 36 atoms): 4 to 80 s each on 8 vCPUs (AMD EPYC, AMD EPYC 9755).", "CCSD(T) of a molecule or a capped cluster in a triple-zeta basis, with MP2 in a quadruple-zeta one, in our DFT code, 4 runs (32 to 36 atoms): 338 to 482 s each on 32 vCPUs (AMD EPYC, AMD EPYC 9755).", "CCSD(T) of a molecule or a capped cluster in a triple-zeta basis, with MP2 in a quadruple-zeta one, in our DFT code, 2 runs (4 to 13 atoms): 5 to 33 s each on 8 vCPUs (AMD EPYC, AMD EPYC 9755).", "CCSD(T) of a molecule or a capped cluster in a triple-zeta basis, with MP2 in a quadruple-zeta one, in our DFT code (23 atoms): 237 s on 16 vCPUs (Intel Xeon)."]}